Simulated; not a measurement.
{"formula": "BaPd3Au2", "space_group": "P6/mmm", "property": "plasma frequency and Fermi velocity", "method": {"name": "r²SCAN", "program": "The DFT code and BoltzTraP2 26.3.1", "known_error": "In our tests on 28 metals, its plasma frequencies missed the measured ones by 13% in the median and were mostly too high, most of all in the magnets Fe and FeSn, at 1.7 and 2.6 times the measured."}, "notes": ["BoltzTraP2 interpolated the bands from 2142 irreducible k-points. The sums over the Fermi surface are at 300 K, without spin–orbit coupling. The plasma frequency is Drude's, unscreened. All electrons are taken to have one mean free path λ, which isn't calculated. Correlations that make electrons heavier are left out."], "values": {"plasma_frequency_eV": 3.68, "rms_fermi_velocity_1e5_m_per_s": 4.79, "resistivity_times_mean_free_path_1e-16_ohm_m2": 21.2, "lowest_plasma_frequency_eV": 2.9, "highest_plasma_frequency_eV": 4.88, "resistivity_times_mean_free_path_along_best_axis_1e-16_ohm_m2": 14.3, "resistivity_times_mean_free_path_along_worst_axis_1e-16_ohm_m2": 28.0}, "structure": {"cell": {"a": 5.671, "c": 4.42}, "sites": [["Ba", "1a", 0, 0, 0], ["Pd", "3g", 0.5, 0, 0.5], ["Au", "2c", "1/3", "2/3", 0]], "relaxed_in": "r²SCAN", "starting_structure": "a calculated one from the Open Quantum Materials Database"}, "ground_state": {"method": "r²SCAN", "program": "dft", "energy_above_hull_meV_per_atom": 0, "magnetic_order": "none"}, "notes_on_the_results": {"notes": ["The plasma frequency is 2.90 eV in the ab plane and 4.88 along c, with a root mean square of 3.68. On their own k-mesh, these sums have 0.46 states per eV and atom at the Fermi level.", "The resistivity times λ is 28.0 × 10⁻¹⁶ Ω m² in the ab plane and 14.3 along c, with a harmonic mean of 21.2."]}, "run_times": {"this_property": ["r²SCAN single point with band energies, 2 runs (6 atoms, 441 k-points): 13 s (bands at 152 k-points) and 16 s (bands at 60 k-points) on 4 vCPUs (AMD EPYC).", "r²SCAN single point with band energies, 8 runs (6 atoms, 441 k-points): from 9 s (bands at 330 k-points) to 30 s (bands at 320 k-points) on 16 vCPUs (AMD EPYC), summing to 2.1 min.", "BoltzTraP2, band interpolation and Boltzmann transport, 5 runs (6 atoms): from 6 s (5 bands, 60 irreducible k-points) to 55 s (6 bands, 2,142 irreducible k-points) on 4 vCPUs (AMD EPYC), summing to 85 s.", "Together these used 41 vCPU-minutes."]}}